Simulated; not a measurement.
{"formula": "CaAl2SiO6", "space_group": "P2_1/c", "property": "orbital make-up of the electronic states", "method": {"name": "r²SCAN, with Löwdin's projections of the states", "program": "our DFT code", "known_error": "In our tests on 61 crystals, our DFT code and VASP agreed within 0.05 eV on a centre and 1 point on a share nine times in ten, but another choice of orbitals often changes a share by 10 to 60% of itself, and typically moves a centre by 0.1 eV, or by 0.3 for an early metal's d and 0.7 for a metal's p."}, "notes": ["Our DFT code projects the states on free atoms' orbitals, made orthogonal by Löwdin's method, and our own script averages over energy, so counts and shares are approximate.", "A shell's centre is the mean energy of the middle 80% of its filled states, over all its element's atoms, and its marks are the means around their 10% and 90% points. Its count includes its share of the bonds, so a formally empty shell has one too.", "What a shell has below the lowest energy that is counted, as in the 2s bands of N, O and F, is left out, so its count can be short.", "Energies are from the valence-band top, and states are counted down to −12 eV. A shell may have gaps between its marks, so its centre is a mean and needn't be a level. Weight in a distant band can pull a mark far out, and the centre too.", "The shares of the highest filled and the lowest empty state are means over any states that are degenerate with them. Those within 0.3 eV can differ, since a flatter band nearby can outweigh that state.", "The empty d shell of Ca is projected on for the shares, and not for the counts.", "The d shell of Ca is wide enough to take in part of the neighbours' states, so its weight in the filled states can be too high.", "The remaining notes are on the crystal's structure and ground state.", "The gap in r²SCAN is typically 20 to 30% too narrow, by our tests."], "caution": "Some of these results are doubtful; see the notes after them.", "values": {"filled_shells": {"Al 3p": {"electrons_per_atom": 0.7, "centre_eV": -3.68, "lower_mark_eV": -5.7, "upper_mark_eV": -1.8}, "Si 3p": {"electrons_per_atom": 0.9, "centre_eV": -5.44, "lower_mark_eV": -7.7, "upper_mark_eV": -2.5}, "O 2p": {"electrons_per_atom": 5.2, "centre_eV": -2.85, "lower_mark_eV": -6.0, "upper_mark_eV": -0.8}}, "shares_within_0.3_eV_of_the_valence_band_top_percent": {"O 2p": 95, "Ca 3d": 2, "Al 3p": 1, "the rest": 2}, "shares_within_0.3_eV_of_the_conduction_band_bottom_percent": {"Ca 3d": 10, "O 2p": 4, "Al 3p": 4, "Si 3p": 1, "the rest": 81}, "shares_of_the_highest_filled_state_percent": {"O 2p": 96, "Ca 3d": 1, "Al 3p": 1, "the rest": 2}, "shares_of_the_lowest_empty_state_percent": {"Ca 3d": 9, "Al 3p": 3, "O 2p": 2, "Si 3p": 1, "the rest": 86}}, "structure": {"cell": {"a": 9.602, "b": 8.668, "c": 5.279, "beta": 105.36}, "sites": [["Ca", "4e", 0.2328, 0.0616, 0.4854], ["Al", "4e", 0.0386, 0.1527, 0.8301], ["Al", "4e", 0.2437, 0.6605, 0.4855], ["Si", "4e", 0.4634, 0.1538, 0.1881], ["O", "4e", 0.1151, 0.2268, 0.1385], ["O", "4e", 0.1172, 0.5235, 0.2942], ["O", "4e", 0.1533, 0.6696, 0.7631], ["O", "4e", 0.3616, 0.6664, 0.2261], ["O", "4e", 0.3867, 0.5105, 0.6821], ["O", "4e", 0.4041, 0.2423, 0.9033]], "relaxed_in": "r²SCAN", "starting_structure": "a calculated one from the Materials Project"}, "ground_state": {"method": "r²SCAN", "program": "our DFT code", "energy_above_hull_meV_per_atom": 56, "magnetic_order": "none"}, "notes_on_the_results": {"notes": ["The rest of the states lies in shells that aren't named, such as most elements' outer s, or in no orbital, as between the atoms. At the conduction-band bottom it is so large that the named shells are a poor description. Most metals' empty p shells aren't projected on, so their neighbours' counts and shares take in part of that weight.", "The remaining notes are on the crystal's structure and ground state.", "Another structure of this formula, one from the Materials Project in space group C2, lies 36 meV per atom below the crystal."]}, "run_times": {"this_property": ["Our DFT code, r²SCAN single point with density of states, 2 runs (40 atoms, 45 k-points, 462-point k-mesh for the density of states): 39 s to 2.3 min each on 16 vCPUs.", "Of these, the runs added for the analysis of the shells (methods run: r²SCAN) used 37 vCPU-minutes.", "Of these, the runs added for the analysis of the band edges (methods run: r²SCAN) used 10 vCPU-minutes.", "A calculation may also rest on runs that weren't added for it."]}}